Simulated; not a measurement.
{"film": "Rh", "face": "Rh(111)", "precursor": "Rh(C2H4)2(acac)", "co_reactants": ["B2H6"], "abbreviations": {"Hacac": "acetylacetone (enol), C5H8O2", "acac": "acetylacetonate, C5H7O2"}, "about": "A calculated cycle of thermal atomic layer deposition (ALD), in growth on one face of the film itself, so it says nothing of nucleation on another material. Its values are calculated, and use a measurement only where they say so. The precursor and the process may never have been tried, and volatility wasn't calculated. * marks an adsorbed species, (g) a gas and (s) a solid. Formulas show which atoms are joined, and no multiple bonds.", "caveat": "In rev-vdW-DF2's tests of this slab with Cl, CO and an adatom, a finer k-mesh than the energies' moved an energy of adsorption by up to 0.01 eV (0.6%), a wider cell (where the site was the same) by 0.04 eV (2.1%), and more held layers by 0.06 eV (3.0%), where the percentages are of those energies' mean size. The clean slab has no moment in rev-vdW-DF2, but r²SCAN+rVV10 has a magnetic state that is 3 meV an atom lower, which isn't used.", "series": ["Thermal ALD on Rh(111) with B2H6, in which the metal's precursor changes", "Thermal ALD on Rh(111) from Rh(C2H4)2(acac), in which the co-reactant changes", "Thermal ALD from Rh(C2H4)2(acac) and B2H6, in which the film or its face changes"], "conditions": "Rh(C2H4)2(acac) at 10 Pa for 2 s, then B2H6 at 100 Pa for 10 s, each followed by 5 s in vacuum. Single BH3 units are in equilibrium with larger molecules, which are taken to land as such units with no barrier.", "method": {"slab": "The slab was cut from the crystal at rev-vdW-DF2's lattice (a = 3.811 Å), and is 6.6 Å thick, with its lowest 50% of atoms held.", "dft": "Plane-wave PAW DFT in our DFT code. Each adsorbed fragment and each step was calculated alone on a slab about 11 to 14 Å wide. Learned potentials proposed poses and paths, and rev-vdW-DF2 gave the structures and the adsorbates' harmonic vibrations. r²SCAN+rVV10, optB88-vdW and RPBE are single points on those. optB88-vdW is close kin to rev-vdW-DF2, so their agreement shows little. RPBE has no dispersion, and can leave a molecule unbound on those structures, which acts as a false barrier to its landing, so its kinetics means little for bulky precursors.", "network": "The steps were listed by rule: the loss of each ligand, the scissions of small fragments, chosen transfers of H and of ligands, and the ways to volatile products. A step outside that list may be faster. A metal complex or silane that any of our cycles doses is taken only in the pose in which it lands, even where a step makes it on the face. Some have a form that is lower by 0.2 to about 2 eV, so such a step can be far too slow. A larger ligand breaks down only by the one or two routes that a rough search with the learned potential PET-MAD found easiest, and takes H in one order. That choice matters: for one Ru precursor, adding other cycles' carbon fragments cut the growth 7 to 600 times, and the precursor's own deposition thousands of times.", "rates": "Harmonic transition-state theory, on the adsorbates' own modes less a saddle's lowest, with those under 50 cm⁻¹ raised to that, and ideal gases with their full entropy. There's no tunnelling, and equivalent paths count once. Diffusion and a molecule's landing in its adsorbed state are assumed to have no barrier. An atom joins or leaves a solid, with no barrier, as a bare adatom. On a flat face a lone one usually lies well above the solid, so the last ligand may leave more easily at a real step or island. A metal atom can also do so with one of the face's O, as at a kink, and in a further run with one halogen. Either can give etching, which may or may not be real. Where DFT's layers of a compound film's own elements, or of Al or Zn, gather into islands, atoms also pass straight between those and the solids, which can speed etching as well as growth, though a step's values are a lone adatom's. Other atoms first have to leave theirs.", "simulation": "Our own mean-field rate equations, with 15 sites a nm² and nothing fitted to measurements, ran from the clean face for up to 100 cycles. Residues can go on building up for thousands, so even a growth that isn't marked as still changing may later fall, or stop. By-products never return, one with a metal, Si or B but no C or H leaves no faster than its vapour pressure in that functional allows (where it isn't also a reactant, and the calculated solids and 100 Pa of O2 can make it up; RPBE's is often many powers of ten above the others', and can give false etching), and the face keeps its structure. In a cycle, residues stay on top and block the face, and a solid that their chemical potentials favour is only noted. The precursor was also run by itself, on the steps that all its cycles on this face share, and once more with its metal's carbides, nitrides, oxides and phosphides free to grow and one atomic layer of the film within reach. Any carbon of its own can also become graphite, with no barrier, in a third such run, and in no other. In those three its own O, and its N except on a nitride, are crowded as its other fragments are. No other solid has a surface of its own, so the model can miss the growth of an oxide that ends a real window. The cycles ended sooner only where they repeated exactly, or were very slow to integrate. Any others are marked as still changing if their deposit varied by over 5% plus 0.005 atoms a nm² in the last 30, unless they swing. A swing's mean can depend on the time steps. Si or B that nothing takes up stays adsorbed, so its dose limits itself by assumption. Bare foreign adatoms that are under 1e-20 a site name no solid, unless the face also holds islands of them, or bare carbon chains.", "crowding": "A fragment's binding weakens as in DFT's layers of it, or of one with the same two or more atoms other than H, and steeply beyond the densest, which a small cell can make too sharp for a large ligand. Any other, and NH3, is raised by the layer's spreading pressure times its van der Waals footprint, and if it's volatile by at most its binding. Any attraction in DFT's layers is left out, unless single atoms gather into islands. A gas with a calculated vapour pressure counts as volatile above 1e-4 Pa, a sharp switch that can itself start or stop the growth. Only this cycle's own layers lend their curves, so another cycle on this face may crowd the same fragment differently. A molecule that may lie on top of the layer takes almost no room, so one that evaporates slowly can pile up past a layer. A metal complex's saddle is raised as its reactants are, and any other by the mean of its two sides. There are no hydrogen bonds between unlike species, so NH3 and H2O are hindered too much. In 5678 of our rev-vdW-DF2 calculations of a fragment or a saddle in a layer of another, made after this rule was chosen, the mean rise was 0.52 eV, and 0.80 eV by this rule, whose mean error was 0.50 eV (77% of the rises' mean size). 40% of those layers were of O, CO, Cl or F, and 75% on pure metals. A full layer can jam, since a step's products need their whole size in it, which can give a false lack of growth. Growth can be very sensitive to those sizes: making one residue 7% smaller cut one cycle's a hundredfold, and giving fragments that differ only in H their own sizes, in place of one, moved some onsets by over 200 K, in several functionals alike. The model also assumes that H crowds only H, that bare metal atoms crowd only each other, that a co-reactant's own O, N, halogen, Si, B, Al or Zn species crowd only each other (but for O beside a halide or oxide precursor), and that all the rest crowd each other. In DFT's layers those groups do crowd each other. The assumption stands in for a real layer's defects and for reactions on top of it, so the groups' amounts can add up to more than a real face holds. One further run has a single group. Where a layer was calculated in two cells, and its lone fragment binds more strongly in the wider one than in the narrower, that gain is left out, as is any smaller repulsion. B with one or two H or halogens and no layer of its own is assumed to be crowded as B is, since by its footprint a full layer of B could never leave."}, "checks_against_measurements": ["This model missed our pass mark against published processes (70% of each outcome right, and temperatures within 50 K, better than guessing their median and 75% in order). So did an earlier version, whose cases guided its changes. It ran at its own doses, on flat faces, and is fitted to no case, but wasn't built blind to any. Growth counted, self-limited or not, at any temperature that the paper tried, unless one foreign solid stayed favoured. The figures are rev-vdW-DF2's. Its new cases are too few for a pass. Of 6 processes that grew the metal, it grew it in 3, but all of those are just old cases with one more dose. In 6 that grew an oxide or a nitride, it grew no metal, but nothing else either. For 7 precursors, its temperatures of decomposition were a mean 219 K from the published ones (42% of the absolute temperature; +162 K with its sign), or 120 K (23%; +40 K) if their carbon can become graphite, against 85 K for guessing their median. Many of the published ones are only upper bounds, and one is disputed. On the old cases, which are no test of the changes, it grew the metal in 19 of the 24 that did (RPBE in 4, and rev-vdW-DF2 in 2 if every adsorbate crowds every other), and wrongly in 3 of the 11 that didn't. It was off by 78 K (16%; +58 K) in 18 lowest reported temperatures of growth, against 47 K for guessing, and by 267 K (50%; +255 K) in 8 of decomposition, or 126 K (24%; +37 K) with graphite, against 86 K. Temperatures outside 50 to 650 °C count as those ends, and without graphite 9 of the 15 precursors didn't decompose below 650 °C. Most of the processes that grew the metal burn the ligands of Ru, Rh or Ir, and none confirms the model's growth from a chloride, or of a silicide or an aluminide.", "Against the tabulated enthalpies of 26 whole reactions of 12 precursors (halides, carbonyls and RuO₄), for each molecule of precursor, the mean absolute error was 1.57 eV (47% of the mean size) in rev-vdW-DF2, 1.59 (47%) in r²SCAN+rVV10, 1.94 (57%) in optB88-vdW and 1.76 (52%) in RPBE. Every one was too far uphill in every method, so the methods' spread doesn't show this error. VASP repeated three of them in all but RPBE, and was a further 0.05 to 0.36 eV uphill (2% to 13% of the error). In rev-vdW-DF2, 93 differences between them of over 0.3 eV (5.1 on average) were 15% off, and 95% had the right sign. So rev-vdW-DF2 missed our pass mark (0.5 eV and 15%). For 3 that burn two precursors' ligands, the mean absolute error was 5.53 eV (8.9% of the mean size) in rev-vdW-DF2, 4.46 (7.1%) in r²SCAN+rVV10, 5.67 (9.1%) in optB88-vdW and 4.88 (7.8%) in RPBE. So rev-vdW-DF2 missed our pass mark (the same).", "Against 15 barriers of small molecules on Ru, Rh, Ir and NiAl, derived from measurements (three are those of functionals that match molecular beams, one of them RPBE), the mean absolute error was 0.41 eV (46% of the mean size) in rev-vdW-DF2, 0.50 (55%) in r²SCAN+rVV10, 0.35 (39%) in optB88-vdW and 0.16 (18%) in RPBE. On average rev-vdW-DF2 put the 7 from the gas 0.56 eV (77%) too low, the 5 splittings on the surface 0.29 eV (31%) too low and the 3 recombinations 0.28 eV (22%) too high. In rev-vdW-DF2, 29 differences between them of over 0.2 eV (0.87 on average) were 58% off, and 86% had the right sign. So rev-vdW-DF2 missed our pass mark (0.2 eV and 25%, with differences under 50% off and 85% right in sign). RPBE met it. Trends between faces are barely tested. No measured case had a halogen, a precursor or a large ligand, or was on Mo or a silicide.", "Against 9 binding energies of H, O and small molecules on Ru, Rh and Ir, derived from measurements, the mean absolute error was 0.33 eV (29% of the mean size) in rev-vdW-DF2, 0.49 (43%) in r²SCAN+rVV10, 0.33 (29%) in optB88-vdW and 0.29 (25%) in RPBE. In rev-vdW-DF2, all of them were too strong. RPBE's error is mostly that of NH₃ and two alkanes, which it binds too weakly or not at all. In rev-vdW-DF2, 7 differences between them of over 0.2 eV (0.61 on average) were 25% off, and 100% had the right sign. So rev-vdW-DF2 missed our pass mark (0.2 eV and 25%, with differences under 50% off and 85% right in sign). Trends between faces are barely tested. No measured case had a halogen, a precursor or a large ligand, or was on Mo or a compound."], "this_network": {"fragments": 60, "steps": {"with a saddle": 85, "with no saddle on their lowest proposed path": 1, "with an estimated top": 1}, "layers": 14}, "how_steps_are_given": "Each functional's list is the reaction energy and the barrier (electronic, in eV), and log10 of the rate constant per second at 200, 300 and 400 °C. All are for the bare face, and count from reactants that lie apart, so crowding changes them. A rate is the constant times each reactant's coverage, and a landing's is for one site at its dose's pressure. The bonds and the prefactor are rev-vdW-DF2's, and the prefactor goes with the electronic barrier at 300 °C. The lists of fastest steps rank only scissions, chosen transfers and desorption, and not additions or most other reverse steps, which may be faster.", "cycle": {"simulation": "rev-vdW-DF2's at 400 °C", "outcome": "no growth of Rh, with solid B favoured", "route": "A closed route for one unit of film, which doesn't run at any useful rate. It's pieced together from the commonest steps in any of that simulation's cycles, with a preference for taking up a co-reactant and for ordinary by-products. On balance this route takes up no B2H6.", "net": {"reaction": "Rh(C2H4)2(acac)(g) → Rh(s) + CH2CO(g) + 2 C2H4(g) + C2H2(g) + CO(g) + 3/2 H2(g)", "electronic energy, and free energy at 200, 300 and 400 °C with each gas at 1 bar, in eV": {"rev-vdW-DF2": [5.74, 1.05, 0.22, -0.61], "r²SCAN+rVV10": [6.36, 1.67, 0.84, 0.01], "optB88-vdW": [5.63, 0.95, 0.11, -0.72], "RPBE": [4.78, 0.1, -0.73, -1.56]}, "agreement": "The functionals disagree on the sign at 300 °C, where they differ by up to 1.57 eV, or 331% of its mean size.", "by_other_methods": {"about": "Enthalpy at 298 K, partly from measurement. The gases and the solid's free atoms are in each method, in Gaussians, with rev-vdW-DF2's vibrations. The atoms condense by their elements' measured enthalpies of sublimation (CRC Handbook, 2000), and a compound forms from its elements in rev-vdW-DF2. It has no spin–orbit coupling, whose lowering of a heavy atom would put deposition further downhill. No rate or simulation uses it. Against the tabulated enthalpies of 12 reductions of gaseous halides and oxides by H₂, the mean absolute error was 0.46 eV (20% of the mean size) in ωB97M-V, 0.55 (23%) in ωB97M(2) and 0.35 (15%) in CCSD(T). So ωB97M-V missed our pass mark (0.5 eV and 15%). On the 26 reactions by which the slabs' methods were checked, the mean absolute error was 0.72 eV (21% of the mean size) in ωB97M-V, 0.85 (25%) in ωB97M(2) and 0.32 (9.4%) in CCSD(T). On the 3 that burn ligands, the mean absolute error was 1.68 eV (2.7% of the mean size) in ωB97M-V, 1.68 (2.7%) in ωB97M(2) and 0.32 (2.1%) in CCSD(T) (on the 1 that gave a value). No scored case had Rh or Ir.", "enthalpy_at_25_°C_eV": {"CCSD(T)": 4.43, "ωB97M-V": 4.22, "ωB97M(2)": 4.71}}}, "doses": [{"dose": "Rh(C2H4)2(acac)", "sum": "Rh(C2H4)2(acac)(g) → Rh(s) + CH2CO(g) + 2 C2H4(g) + C2H2(g) + CO(g) + 3/2 H2(g)", "steps": [{"step": "Rh(C2H4)2(acac)(g) → Rh(C2H4)2(acac)*", "rev-vdW-DF2": [-2.46, 0.0, 3.7, 3.7, 3.6], "r²SCAN+rVV10": [-3.12, 0.0, 3.7, 3.7, 3.6], "optB88-vdW": [-2.48, 0.0, 3.7, 3.7, 3.6], "RPBE": [0.47, 0.47, -8.3, -7.4, -6.8]}, {"step": "Rh(C2H4)2(acac)* → Rh(CH3C(O)CHC(CH2)O)(C2H4)2* + H*", "rev-vdW-DF2": [-0.34, 0.45, 9.5, 10.1, 10.5], "r²SCAN+rVV10": [-0.42, 0.39, 10.1, 10.6, 10.9], "optB88-vdW": [-0.22, 0.54, 8.4, 9.2, 9.8], "RPBE": [-0.2, 0.55, 8.3, 9.1, 9.7], "bonds_at_the_saddle": "C–H 1.40 Å", "log10_prefactor": 14.0}, {"step": "Rh(CH3C(O)CHC(CH2)O)(C2H4)2* → Rh(C2H4)2* + CH3C(O)CHC(CH2)O*", "rev-vdW-DF2": [0.05, 0.43, 9.0, 9.8, 10.4], "r²SCAN+rVV10": [0.03, 0.37, 9.6, 10.3, 10.8], "optB88-vdW": [0.04, 0.36, 9.7, 10.4, 10.9], "RPBE": [-0.23, 0.31, 10.2, 10.8, 11.2], "bonds_at_the_saddle": "Rh–O 2.47 Å", "log10_prefactor": 13.6}, {"step": "CH3C(O)CHC(CH2)O* → CH2C(O)CHC(CH2)O* + H*", "rev-vdW-DF2": [-0.4, 0.26, 10.7, 10.9, 11.1], "r²SCAN+rVV10": [-0.52, 0.2, 11.3, 11.4, 11.6], "optB88-vdW": [-0.29, 0.39, 9.3, 9.8, 10.2], "RPBE": [-0.12, 0.52, 7.9, 8.7, 9.2], "bonds_at_the_saddle": "C–H 1.44 Å", "log10_prefactor": 13.2}, {"step": "CH2C(O)CHC(CH2)O* → CH2C(O)CHC(CH)O* + H*", "rev-vdW-DF2": [0.54, 1.13, 3.2, 5.1, 6.4], "r²SCAN+rVV10": [0.63, 1.24, 2.0, 4.1, 5.5], "optB88-vdW": [0.62, 1.2, 2.4, 4.4, 5.8], "RPBE": [0.38, 0.99, 4.7, 6.3, 7.4], "bonds_at_the_saddle": "C–H 1.58 Å", "log10_prefactor": 15.0}, {"step": "CH2C(O)CHC(CH)O* → CH2C(O)CHCO* + CH*", "rev-vdW-DF2": [-0.68, 0.52, 7.8, 8.7, 9.4], "r²SCAN+rVV10": [-0.86, 0.52, 7.8, 8.7, 9.4], "optB88-vdW": [-0.59, 0.6, 7.0, 8.1, 8.8], "RPBE": [-0.45, 0.65, 6.4, 7.6, 8.4], "bonds_at_the_saddle": "C–C 1.82 Å", "log10_prefactor": 13.3}, {"step": "Rh(C2H4)2* → Rh(C2H4)* + C2H4*", "rev-vdW-DF2": [-0.11, 0.09, 11.3, 11.4, 11.5], "r²SCAN+rVV10": [-0.08, 0.11, 11.2, 11.4, 11.5], "optB88-vdW": [-0.11, 0.11, 11.2, 11.3, 11.4], "RPBE": [-0.23, 0.16, 10.7, 10.9, 11.1], "bonds_at_the_saddle": "Rh–C 2.60 Å", "log10_prefactor": 12.3}, {"step": "CH2C(O)CHCO* → CH2C(CH)O* + CO*", "rev-vdW-DF2": [-0.26, 0.82, 5.4, 6.9, 7.9], "r²SCAN+rVV10": [-0.28, 0.91, 4.4, 6.1, 7.3], "optB88-vdW": [-0.23, 0.81, 5.5, 7.0, 8.0], "RPBE": [-0.44, 0.6, 7.7, 8.8, 9.6], "bonds_at_the_saddle": "C–C 1.83 Å", "log10_prefactor": 14.1}, {"step": "CH2C(CH)O* → CH2C(C)O* + H*", "rev-vdW-DF2": [-0.1, 0.45, 10.3, 10.9, 11.4], "r²SCAN+rVV10": [-0.17, 0.56, 9.1, 10.0, 10.6], "optB88-vdW": [-0.02, 0.47, 10.1, 10.8, 11.3], "RPBE": [-0.04, 0.23, 12.6, 12.9, 13.1], "bonds_at_the_saddle": "C–H 1.55 Å", "log10_prefactor": 14.9}, {"step": "CH2C(C)O* → CH2CO* + C*", "rev-vdW-DF2": [-0.29, 0.55, 8.4, 9.3, 10.0], "r²SCAN+rVV10": [-0.39, 0.65, 7.3, 8.5, 9.3], "optB88-vdW": [-0.27, 0.54, 8.5, 9.4, 10.1], "RPBE": [-0.27, 0.39, 10.1, 10.8, 11.2], "bonds_at_the_saddle": "C–C 1.99 Å", "log10_prefactor": 14.2}, {"step": "Rh(C2H4)* → Rh* + C2H4*", "rev-vdW-DF2": [0.35, 0.52, 6.8, 7.7, 8.4], "r²SCAN+rVV10": [0.32, 0.46, 7.4, 8.2, 8.8], "optB88-vdW": [0.35, 0.52, 6.7, 7.7, 8.3], "RPBE": [0.61, 0.83, 3.4, 4.9, 6.0], "bonds_at_the_saddle": "Rh–C 2.78 Å", "log10_prefactor": 12.3}, {"step": "CH2CO* → CH2CO(g)", "rev-vdW-DF2": [1.78, 1.78, -0.5, 2.7, 4.9], "r²SCAN+rVV10": [2.08, 2.08, -3.7, 0.0, 2.6], "optB88-vdW": [1.71, 1.71, 0.2, 3.3, 5.4], "RPBE": [0.81, 0.81, 9.8, 11.2, 12.1], "log10_prefactor": 18.3}, {"step": "C2H4* → C2H4(g)", "times": "2", "rev-vdW-DF2": [1.26, 1.26, 3.3, 5.4, 6.9], "r²SCAN+rVV10": [1.49, 1.49, 0.7, 3.3, 5.1], "optB88-vdW": [1.23, 1.23, 3.6, 5.7, 7.2], "RPBE": [0.51, 0.51, 11.2, 12.0, 12.5], "log10_prefactor": 16.5}, {"step": "CO* → CO(g)", "rev-vdW-DF2": [2.1, 2.1, -5.7, -1.9, 0.7], "r²SCAN+rVV10": [2.3, 2.3, -7.8, -3.7, -0.8], "optB88-vdW": [2.0, 2.0, -4.6, -1.0, 1.5], "RPBE": [1.58, 1.58, -0.2, 2.7, 4.6], "log10_prefactor": 16.6}, {"step": "C* + H* → CH*", "rev-vdW-DF2": [-0.28, 0.74, 5.5, 6.9, 7.8], "r²SCAN+rVV10": [-0.17, 0.82, 4.7, 6.2, 7.3], "optB88-vdW": [-0.35, 0.74, 5.5, 6.9, 7.9], "RPBE": [-0.37, 0.73, 5.6, 7.0, 8.0], "bonds_at_the_saddle": "C–H 1.61 Å", "log10_prefactor": 13.4}, {"step": "2 CH* → C2H2*", "rev-vdW-DF2": [0.46, 1.14, 0.6, 2.8, 4.3], "r²SCAN+rVV10": [0.57, 1.21, -0.1, 2.1, 3.7], "optB88-vdW": [0.4, 1.13, 0.7, 2.9, 4.4], "RPBE": [0.4, 1.13, 0.8, 2.9, 4.4], "bonds_at_the_saddle": "C–C 2.31 Å", "log10_prefactor": 12.8}, {"step": "C2H2* → C2H2(g)", "rev-vdW-DF2": [2.86, 2.86, -13.0, -7.8, -4.2], "r²SCAN+rVV10": [3.15, 3.15, -16.1, -10.4, -6.4], "optB88-vdW": [2.71, 2.71, -11.5, -6.6, -3.1], "RPBE": [2.1, 2.1, -5.0, -1.2, 1.5], "log10_prefactor": 17.3}, {"step": "2 H* → H2*, with no saddle by assumption", "times": "3/2", "note": "Many starts of H2* fell apart as they relaxed on the learned potential PET-MAD, so the simulation lets it split and rejoin with no saddle, beside any path that has one. DFT didn't test that.", "reaction_energy_eV": {"rev-vdW-DF2": 0.57, "r²SCAN+rVV10": 0.62, "optB88-vdW": 0.53, "RPBE": 0.53}}, {"step": "H2* → H2(g)", "times": "3/2", "rev-vdW-DF2": [0.47, 0.47, 9.4, 10.2, 10.7], "r²SCAN+rVV10": [0.65, 0.65, 7.4, 8.6, 9.3], "optB88-vdW": [0.39, 0.39, 10.3, 10.9, 11.3], "RPBE": [0.22, 0.22, 12.0, 12.3, 12.6], "log10_prefactor": 14.3}, {"step": "Rh* → Rh(s)", "reaction_energy_eV": {"rev-vdW-DF2": -1.55, "r²SCAN+rVV10": -1.62, "optB88-vdW": -1.47, "RPBE": -1.36}}]}]}, "competing_reactions": {"fastest_steps_of_each_reactant_and_ligand": {"Rh(C2H4)2(acac)*": [{"step": "Rh(C2H4)2(acac)* → Rh(CH3C(O)CHC(CH2)O)(C2H4)2* + H*", "values": "as above"}, {"step": "Rh(C2H4)2(acac)* → Rh(C2H4)(acac)* + C2H4*", "note": "Its top is the highest of several saddles.", "rev-vdW-DF2": [-0.13, 0.38, 9.3, 10.0, 10.4], "r²SCAN+rVV10": [-0.14, 0.44, 8.7, 9.4, 10.0], "optB88-vdW": [-0.09, 0.43, 8.8, 9.6, 10.1], "RPBE": [-0.2, 0.51, 8.0, 8.9, 9.5], "bonds_at_the_saddle": "Rh–C 2.12 Å", "log10_prefactor": 13.3}, {"step": "Rh(C2H4)2(acac)* → Rh(C2H4)2* + acac*", "rev-vdW-DF2": [0.0, 0.45, 9.1, 9.9, 10.5], "r²SCAN+rVV10": [0.02, 0.56, 7.9, 8.9, 9.7], "optB88-vdW": [0.07, 0.45, 9.0, 9.9, 10.5], "RPBE": [-0.17, 0.38, 9.8, 10.5, 11.0], "bonds_at_the_saddle": "Rh–O 2.90 Å", "log10_prefactor": 13.9}, {"step": "Rh(C2H4)2(acac)* → Rh(C2H4)2(acac)(g)", "rev-vdW-DF2": [2.46, 2.46, -6.2, -1.6, 1.6], "r²SCAN+rVV10": [3.12, 3.12, -13.2, -7.4, -3.3], "optB88-vdW": [2.48, 2.48, -6.4, -1.8, 1.4], "RPBE": [-0.47, 0.0, 13.0, 13.1, 13.1], "log10_prefactor": 20.0}], "BH3*": [{"step": "BH3* → BH2* + H*", "rev-vdW-DF2": [-0.12, 0.1, 13.0, 13.1, 13.1], "r²SCAN+rVV10": [-0.12, 0.12, 12.8, 13.0, 13.1], "optB88-vdW": [-0.13, 0.07, 13.0, 13.1, 13.1], "RPBE": [-0.17, 0.03, 13.0, 13.1, 13.1], "bonds_at_the_saddle": "B–H 1.95 Å", "log10_prefactor": 13.9}, {"step": "BH3* → BH3(g)", "rev-vdW-DF2": [2.69, 2.69, -12.1, -7.1, -3.6], "r²SCAN+rVV10": [3.05, 3.05, -15.9, -10.3, -6.3], "optB88-vdW": [2.44, 2.44, -9.5, -4.9, -1.8], "RPBE": [2.04, 2.04, -5.2, -1.4, 1.3], "log10_prefactor": 16.6}], "C2H4*": [{"step": "C2H4* → CH2CH* + H*", "rev-vdW-DF2": [-0.07, 0.45, 9.0, 9.5, 9.9], "r²SCAN+rVV10": [-0.17, 0.44, 9.0, 9.6, 10.0], "optB88-vdW": [0.08, 0.56, 7.8, 8.6, 9.1], "RPBE": [0.13, 0.62, 7.2, 8.1, 8.7], "bonds_at_the_saddle": "C–H 1.61 Å", "log10_prefactor": 13.5}, {"step": "C2H4* → C2H4(g)", "values": "as above"}, {"step": "C2H4* → 2 CH2*", "rev-vdW-DF2": [0.23, 1.23, 0.4, 2.6, 4.1], "r²SCAN+rVV10": [0.11, 1.25, 0.2, 2.4, 3.9], "optB88-vdW": [0.42, 1.32, -0.6, 1.7, 3.4], "RPBE": [0.47, 1.39, -1.3, 1.1, 2.8], "bonds_at_the_saddle": "C–C 1.97 Å", "log10_prefactor": 13.4}], "acac*": [{"step": "acac* → CH3C(O)CHC(CH2)O* + H*", "rev-vdW-DF2": [-0.29, 0.39, 10.5, 11.1, 11.4], "r²SCAN+rVV10": [-0.41, 0.32, 11.2, 11.6, 11.9], "optB88-vdW": [-0.25, 0.46, 9.8, 10.4, 10.9], "RPBE": [-0.26, 0.43, 10.1, 10.7, 11.2], "bonds_at_the_saddle": "C–H 1.42 Å", "log10_prefactor": 14.5}]}, "the_precursor_alone": {"about": "One dose and purge of the precursor on the clean face at 400 °C, in rev-vdW-DF2's simulation.", "gases_given_off_less_taken_up_per_nm2": {"H2(g)": 11, "CO(g)": 4.7, "C2H4(g)": 3.1, "Rh(C2H4)2(acac)(g)": -2.4, "C2H2(g)": 0.052, "CH2CO(g)": 0.022}, "left_on_each_nm2": {"C2*": 4.1, "C*": 1.8, "CHC*": 0.056}, "one_of_its_routes": "Rh(C2H4)2(acac)(g) → Rh(s) + 2 C2H4(g) + 2 CO(g) + 7/2 H2(g) + 3/2 C2*", "steps": [{"step": "Rh(C2H4)2(acac)(g) → Rh(C2H4)2(acac)*", "values": "as above"}, {"step": "Rh(C2H4)2(acac)* → Rh(C2H4)2* + acac*", "values": "as above"}, {"step": "acac* → CH3C(O)CHC(CH2)O* + H*", "values": "as above"}, {"step": "CH3C(O)CHC(CH2)O* → CH2C(O)CHC(CH2)O* + H*", "values": "as above"}, {"step": "CH2C(O)CHC(CH2)O* → CH2C(O)CHC(CH)O* + H*", "values": "as above"}, {"step": "CH2C(O)CHC(CH)O* → CH2C(O)CHCO* + CH*", "values": "as above"}, {"step": "Rh(C2H4)2* → Rh(C2H4)* + C2H4*", "values": "as above"}, {"step": "CH2C(O)CHCO* → CH2C(CH)O* + CO*", "values": "as above"}, {"step": "CH2C(CH)O* → CH2C(C)O* + H*", "values": "as above"}, {"step": "CH2C(C)O* → CH2CO* + C*", "values": "as above"}, {"step": "Rh(C2H4)* → Rh* + C2H4*", "values": "as above"}, {"step": "CH2CO* → CHCO* + H*", "rev-vdW-DF2": [-0.17, 0.5, 9.6, 10.3, 10.8], "r²SCAN+rVV10": [-0.14, 0.56, 8.9, 9.7, 10.3], "optB88-vdW": [-0.12, 0.55, 9.0, 9.8, 10.4], "RPBE": [-0.26, 0.4, 10.6, 11.2, 11.6], "bonds_at_the_saddle": "C–H 1.54 Å", "log10_prefactor": 14.7}, {"step": "CHCO* → CO* + CH*", "rev-vdW-DF2": [-1.19, 0.24, 11.0, 11.4, 11.7], "r²SCAN+rVV10": [-1.33, 0.2, 11.4, 11.8, 12.0], "optB88-vdW": [-1.13, 0.32, 10.1, 10.7, 11.0], "RPBE": [-1.11, 0.31, 10.2, 10.8, 11.1], "bonds_at_the_saddle": "C–C 1.59 Å", "log10_prefactor": 13.5}, {"step": "C2H4* → C2H4(g)", "times": "2", "values": "as above"}, {"step": "CO* → CO(g)", "times": "2", "values": "as above"}, {"step": "CH* → C* + H*", "times": "1/2", "rev-vdW-DF2": [0.28, 1.03, 3.5, 5.2, 6.4], "r²SCAN+rVV10": [0.17, 0.98, 3.9, 5.6, 6.8], "optB88-vdW": [0.35, 1.09, 2.8, 4.6, 5.9], "RPBE": [0.37, 1.1, 2.7, 4.5, 5.9], "bonds_at_the_saddle": "C–H 1.61 Å", "log10_prefactor": 14.2}, {"step": "CH* + C* → CHC*", "times": "3/2", "rev-vdW-DF2": [0.45, 1.33, -1.1, 1.3, 3.1], "r²SCAN+rVV10": [0.57, 1.42, -2.1, 0.5, 2.4], "optB88-vdW": [0.45, 1.31, -1.0, 1.5, 3.2], "RPBE": [0.42, 1.3, -0.8, 1.6, 3.3], "bonds_at_the_saddle": "C–C 2.29 Å", "log10_prefactor": 13.0}, {"step": "CHC* → C2* + H*", "times": "3/2", "rev-vdW-DF2": [0.56, 1.32, 0.6, 2.9, 4.5], "r²SCAN+rVV10": [0.49, 1.31, 0.7, 2.9, 4.5], "optB88-vdW": [0.6, 1.36, 0.2, 2.6, 4.2], "RPBE": [0.59, 1.35, 0.3, 2.6, 4.2], "bonds_at_the_saddle": "C–H 1.63 Å", "log10_prefactor": 14.5}, {"step": "2 H* → H2*, with no saddle by assumption", "times": "7/2", "values": "as above"}, {"step": "H2* → H2(g)", "times": "7/2", "values": "as above"}, {"step": "Rh* → Rh(s)", "values": "as above"}]}, "by_thermodynamics": {"about": "Each reactant's most favourable overall reaction by itself or with the film, whatever its rate, among the calculated solids and this network's gases, by rev-vdW-DF2's free energy at 300 °C.", "Rh(C2H4)2(acac)": {"reaction": "Rh(C2H4)2(acac)(g) → Rh(s) + 17/4 C(s) + CO2(g) + 15/4 CH4(g)", "electronic energy, and free energy at 200, 300 and 400 °C with each gas at 1 bar, in eV": {"rev-vdW-DF2": [-3.92, -6.36, -6.82, -7.26], "r²SCAN+rVV10": [-3.89, -6.33, -6.79, -7.23], "optB88-vdW": [-3.87, -6.32, -6.78, -7.22], "RPBE": [-3.81, -6.25, -6.71, -7.15]}, "agreement": "The functionals agree on the sign at 300 °C, where they differ by up to 0.11 eV, or 2% of its mean size."}, "B2H6": {"reaction": "14/3 Rh(s) + B2H6(g) → 2/3 Rh7B3(s) + 3 H2(g)", "electronic energy, and free energy at 200, 300 and 400 °C with each gas at 1 bar, in eV": {"rev-vdW-DF2": [-1.69, -3.19, -3.42, -3.66], "r²SCAN+rVV10": [-1.69, -3.18, -3.42, -3.66], "optB88-vdW": [-1.39, -2.88, -3.12, -3.36], "RPBE": [-1.43, -2.92, -3.15, -3.4]}, "agreement": "The functionals agree on the sign at 300 °C, where they differ by up to 0.30 eV, or 9% of its mean size."}}, "decomposition_in_the_gas": {"method": "Single points in Gaussian bases in our DFT code, on PBE0-D3(BJ) structures, for the single steps that a search with the learned potential OrbMol-v2 found likeliest. Saddles have transition-state theory's rates, and bonds that break without one a ceiling, from rejoining at every collision. The rates are for 10 Pa of the vapour in 100 Pa of N2, and are forward ones alone, so less is lost where the products rejoin. Surfaces, chains and routes of several steps aren't counted, and can be far faster. Against 5 measured rates of silanes' and aluminium alkyls' eliminations at high pressure, the rates were off by a mean factor of 18.1 in ωB97M-V, 19.8 in PBE0-D3(BJ) and 86.0 in r²SCAN-D4. As free-energy barriers, in ωB97M-V, 8 differences between them of over 0.2 eV (0.68 on average) were 29% off, and 100% had the right sign. So ωB97M-V missed our pass mark (tenfold, with differences under 50% off and 85% right in sign). No transition metal's rate was checked, nor the slowing at low pressure. These rates aren't in the simulation.", "Rh(C2H4)2(acac)": {"fastest_at_400_°C": "Rh(C2H4)2(acac) → Rh(C2H4)(acac) + C2H4", "log10 of a ceiling on the calculated channels' forward rate per second at 200, 300 and 400 °C": {"ωB97M-V": [1.4, 4.4, 6.1], "PBE0-D3(BJ)": [0.0, 3.3, 5.5], "r²SCAN-D4": [-1.6, 2.0, 4.5], "ωB97M(2)": [-1.4, 2.2, 4.6], "CCSD(T)": [-1.0, 2.5, 4.9]}}, "B2H6": {"fastest_at_400_°C": "BH3 → BH + H2", "doubts": ["These are the rates of the route through single BH3 alone, and neither the vapour's rate nor a ceiling on it: at 300 °C it's mostly oligomers, which may decompose far faster by themselves.", "The splitting of B2H6 isn't counted as decomposition. In ωB97M-V, under 0.1% of the formula units in 10 Pa are single BH3 at 100 °C, and 12.3% at 400 °C. The total lacks their reactions with each other, and the oligomers' own channels."], "log10 of the calculated channels' forward rate per second at 200, 300 and 400 °C": {"ωB97M-V": [-31.9, -23.5, -17.6], "PBE0-D3(BJ)": [-34.6, -25.7, -19.4], "r²SCAN-D4": [-33.9, -25.1, -19.0], "ωB97M(2)": [-32.9, -24.3, -18.2], "CCSD(T)": [-30.6, -22.4, -16.6]}}}}, "simulated_growth": {"about": "Simulated every 25 °C. Growth is the metal's atoms a nm² in the last cycle, and counts from 0.15. It's unlimited, as in chemical vapour deposition, if it's over 30 or if a dose of the precursor by itself still deposits over a quarter as much after 200 to 1,900 s of it, on the shared steps, which lack any traps or routes that this cycle's add. That deposit may then still be changing, by tenfold or more. What one reactant deposits otherwise is named at about that share, and etching is a net loss of the metal. Such rates assume an endless supply of gas. Self-limited growth needn't be saturated, since the cycle may clear the residues that stop a reactant by itself. A window is where growth is self-limited, the metal's share of the deposit is within 9 at.% of the film's, the precursor doesn't go on depositing with its residues, and no foreign solid is named. One is named only if it's favoured at the end of every dose (in unlimited growth, of the precursor's), among the elements and the incomplete set of compounds, nearly all binary, that were calculated. The face also has to hold over one atom a nm² of each of its foreign elements, even if only in whole ligands, so a solid may be favoured within a window too. Of several, the one that gains most for each of its atoms is named, though another may be more stable. All four functionals put every checked deposition from a halide, a carbonyl or RuO4 too far uphill, by about half of its enthalpy's mean size, so a lack of growth, or etching, may be false even where they agree.", "doubt": "The precursor's carbon has no sink in the model's main runs, so any that stays shuts the face, and limits the growth by assumption. A lack of deposition by the precursor alone, or a window's upper end, is therefore no sign that it's stable. In the other limit, if its carbon can also become graphite with no barrier, which may be too easy, the precursor alone first goes on depositing at 150 °C in rev-vdW-DF2. Only bare C atoms and chains become graphite, so any other fragments can jam the face, and delay that by over 100 K. Near or below the simulated amounts of B* and CHC*, DFT's layers rebuild the face or react, so their saturation is unsure, and a real face may go on reacting.", "rev-vdW-DF2": {"outcomes": {"50 to 100 °C": "no growth of Rh, with solid B13C2 favoured", "125 to 650 °C": "no growth of Rh, with solid B favoured"}, "°C": [100, 150, 200, 250, 300, 350, 400], "Rh in a cycle": [0, 0, 0, 0, 0, 0, 0], "Rh from the precursor alone, with no sink for its carbon": [0, 0, 0, 0, 0, 0, 0], "Rh from the precursor alone, if its residues can form solids, and its carbon graphite, with no barrier": [0.028, 0.38, 3.2, 44, 410, 2700, 13000], "C left in broken ligands by its first dose": [14, 13, 10, 9.7, 10, 10, 10], "at_400_°C_where_the_cycles_give_no_growth": {"left_on_each_nm2": {"B*": 25, "C2*": 5.4, "C*": 0.66}, "most_limiting_step": "Rh(C2H4)2(acac)* → Rh(CH3C(O)CHC(CH2)O)(C2H4)2* + H*, in the dose and purge of Rh(C2H4)2(acac). Its barrier on the bare face is 0.45 eV. Made ten times faster both ways, it raises the growth a few cycles later from 0.004 to 0.03, the most of 16 tried that pile up no residue. Over the last 20 of 200 more cycles the mean growth is 0.031 with that haste, and 0.0034 without."}}, "r²SCAN+rVV10": {"outcomes": {"50 to 125 °C": "no growth of Rh, with solid B13C2 favoured", "150 to 650 °C": "no growth of Rh, with solid B favoured"}, "°C": [100, 150, 200, 250, 300, 350, 400], "Rh in a cycle": [0, 0, 0, 0, 0, 0, 0.0055], "Rh from the precursor alone, with no sink for its carbon": [0, 0, 0, 0, 0, 0.0064, 0.0066], "Rh from the precursor alone, if its residues can form solids, and its carbon graphite, with no barrier": [0.016, 0.027, 1.5, 25, 250, 1800, 8900], "C left in broken ligands by its first dose": [16, 15, 12, 12, 11, 11, 12], "at_400_°C_where_the_cycles_give_no_growth": {"left_on_each_nm2": {"B*": 25, "C2*": 5.9, "C*": 0.52}, "most_limiting_step": "C2H2* → C2H2(g), in the dose and purge of B2H6. Its barrier on the bare face is 3.15 eV. Made ten times faster both ways, it raises the growth a few cycles later from 0.0054 to 0.072, the most of 16 tried that pile up no residue. Over the last 20 of 200 more cycles the mean growth is 0.42 with that haste, and 0.0042 without."}}, "optB88-vdW": {"outcomes": {"50 °C": "no growth of Rh, with solid C favoured", "75 °C": "no growth of Rh, with solid B13C2 favoured", "100 to 650 °C": "no growth of Rh, with solid B favoured"}, "°C": [100, 150, 200, 250, 300, 350, 400], "Rh in a cycle": [0.0055, 0, 0, 0.006, 0.008, 0.011, 0.016], "Rh from the precursor alone, with no sink for its carbon": [0, 0, 0, 0.0062, 0.011, 0.013, 0.017], "Rh from the precursor alone, if its residues can form solids, and its carbon graphite, with no barrier": [0.0087, 0.78, 13, 170, 1400, 8500, 39000], "C left in broken ligands by its first dose": [15, 13, 12, 11, 11, 11, 11], "at_400_°C_where_the_cycles_give_no_growth": {"left_on_each_nm2": {"B*": 25, "C2*": 5.3, "C*": 0.75}, "most_limiting_step": "C2H2* → C2H2(g), in the dose and purge of Rh(C2H4)2(acac). Its barrier on the bare face is 2.71 eV. Made ten times faster both ways, it raises the growth a few cycles later from 0.016 to 2.5, the most of 18 tried that pile up no residue. Over the last 20 of 200 more cycles the mean growth is 2.9 with that haste, and 0.016 without."}}, "RPBE": {"outcomes": {"50 to 650 °C": "no growth of Rh, with solid B favoured"}, "°C": [100, 150, 200, 250, 300, 350, 400], "Rh in a cycle": [0, 0, 0, 0, 0, 0, 0], "Rh from the precursor alone, with no sink for its carbon": [0, 0, 0, 0, 0, 0, 0], "Rh from the precursor alone, if its residues can form solids, and its carbon graphite, with no barrier": [0, 0, 0, 0, 0, 0, 0], "C left in broken ligands by its first dose": [0, 0, 0, 0, 0, 0, 0], "at_400_°C_where_the_cycles_give_no_growth": {"left_on_each_nm2": {"B*": 25}, "most_limiting_step": "Rh(C2H4)2(acac)* → Rh(C2H4)2* + acac*, in the dose and purge of Rh(C2H4)2(acac). Its barrier on the bare face is 0.38 eV. Made ten times faster both ways, it raises the growth a few cycles later from 4.2e-08 to 3.6e-07, the most of 20 tried that pile up no residue. Over the last 20 of 200 more cycles the mean growth is 3.6e-07 with that haste, and 4.2e-08 without."}}, "rev-vdW-DF2, if every adsorbate crowds every other": {"50 to 300 °C": "no growth of Rh, with solid RhB favoured", "325 °C": "no growth of Rh, with solid B favoured", "350 to 600 °C": "no growth of Rh, with solid RhB favoured", "625 to 650 °C": "no growth of Rh, with solid B favoured"}}, "one_simulated_cycle": {"about": "Cycle 100 of rev-vdW-DF2's simulation at 400 °C, on each nm². Only the largest amounts are given.", "doses": [{"dose": "Rh(C2H4)2(acac)", "gases_given_off_less_taken_up": {"C2H4(g)": 0.0082, "CO(g)": 0.0066}, "left_after_its_purge": {"B*": 25, "C2*": 5.4, "C*": 0.65}}, {"dose": "B2H6", "gases_given_off_less_taken_up": {}, "left_after_its_purge": {"B*": 25, "C2*": 5.4, "C*": 0.66}}]}, "simulated_window_up_to_400_°C": {"rev-vdW-DF2": "none", "r²SCAN+rVV10": "none", "optB88-vdW": "none", "RPBE": "none", "agreement": "No functional has one.", "rev-vdW-DF2, if every adsorbate crowds every other": "none"}}